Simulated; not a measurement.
{"formula": "La4As3", "space_group": "I-43d", "property": "surface energy and work function", "of": {"face": "(1 1 0)", "terminations": ["half a plane of As, with LaAs at 0.78 Å beneath it as cut", "half a plane of As, with LaAs at 0.78 Å beneath it as cut"]}, "method": {"name": "r²SCAN+rVV10 on a slab", "program": "dft", "known_error": "In our r²SCAN tests, work functions were 0.2 eV too low on average and up to 0.7 (37 faces of 16 crystals), and five elements' mean surface energies within 21% of measurement; compounds' are untested."}, "notes": ["The surface stress is rough: in our test on one face of a metal, it went from 0.8 to 1.9 N/m with the mesh and the thickness.", "The cut leaves half of one plane on each side, and a face that ends in a whole plane can have very different values.", "The cut breaks 20.1 La–As (3.03 to 3.34 Å) and 10.1 La–La (3.57 to 3.98 Å) bonds per nm², for the two new faces together.", "The slab's two sides end in the same planes, but their atoms may lie differently, so its energy and stress are their means, and any pair of numbers has one for each.", "The slab is bare and stoichiometric. A learned potential (PET-OMat) chose its cut and starting positions, from which r²SCAN+rVV10 relaxed it, with its middle held. A reconstruction may have been missed, and no other thickness was tried."], "structure": {"cell": {"a": 9.18}, "sites": [["La", "16c", 0.0678, 0.0678, 0.0678], ["As", "12a", 0.375, 0, 0.25]], "relaxed_in": "r²SCAN+rVV10", "starting_structure": "a calculated one from the Materials Project", "slab": {"atoms": 56, "thickness_A": 13.0, "surface_cell": {"a": 7.95, "b": 15.22, "gamma": 100.0}}}, "values": {"mean_surface_energy_J_per_m2": 1.13, "work_function_eV": [3.14, 3.13], "mean_tensile_surface_stress_averaged_over_directions_N_per_m": 0.3, "outer_atoms_move_out_from_slab_middle_A": [{"As": -0.28}, {"As": -0.29}]}, "ground_state": {"method": "r²SCAN+rVV10", "program": "dft", "energy_above_hull_meV_per_atom": 21, "magnetic_order": "none"}, "notes_on_the_results": {"notes": ["Another cut of this face gives 1.13 J/m², as the mean of its two sides."]}, "run_times": {"this_property": ["The learned potential PET-OMat, first guess at the structure, which DFT may not use (14 atoms): 10 s on 4 vCPUs (AMD EPYC).", "The learned potential PET-OMat, screening and relaxations of candidate slabs, 3 runs (at most 112 atoms): from 55 s (1 face) to 2.7 min (8 faces) on 16 vCPUs (AMD EPYC), summing to 4.8 min.", "r²SCAN+rVV10 relaxation in a fixed cell, 7 runs (cell with vacuum): from 76 s (28 atoms, 25 k-points, 5 steps) to 14 min (84 atoms, 10 k-points, 6 steps) on 16 vCPUs (AMD EPYC), summing to 35 min.", "r²SCAN+rVV10 single point, 13 runs: from 35 s (14 atoms, 490 k-points) to 10 min (84 atoms, 21 k-points, cell with vacuum) on 16 vCPUs (AMD EPYC), summing to 41 min.", "Together these used 21 vCPU-hours.", "These runs were for 7 cuts of its faces together."]}}